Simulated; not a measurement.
{"what": "Modifying a surface, as before an etch: added O, on bare W(110)", "coverage": "6 O atoms in the cell, which is 7.1 per nm², or 1/2 for each (1×1) cell of the unreconstructed face", "series": "The coverage changes, through 1, 3, 4, 6, 9, 12, 18 and 24 in the cell.", "method": "Plane-wave PAW DFT in our DFT code, with a smooth cutoff centred on 570 eV, a shifted 4×4 mesh, a dipole correction, and Gaussian smearing of 0.2 eV, extrapolated to zero. Slabs and gases were relaxed in r²SCAN+rVV10. RPBE and rev-vdW-DF2 are single points on the r²SCAN+rVV10 structures and lattice, and of those only rev-vdW-DF2 has dispersion. The cell keeps the untreated lattice, so a modified layer can be strained. Energies have no zero-point, thermal or spin–orbit terms, and none is a barrier. Each slab's energy had a search for lower electronic states, spin-polarised ones included. Each gas is the lowest of a few shapes, in each functional's own lowest spin, which needn't be the measured ground state.", "starting_surface": "W₆₀, over 84.8 Å². The slab was cut from the bulk crystal, with 5 atomic layers. The lowest 2 are held at the bulk's places.", "search": "Basin hopping with short anneals, on the learned potentials PET-MAD-XS and PET-MAD-S (1.6), which have no spin, tried 11,286 structures, with the added atoms on the surface, in its bonds and beneath it. The lowest structures with other added elements were also tried here, first on a learned potential. The surface's own atoms could move, but none was added or lost. A structure didn't count if a molecule had come off, if two like added atoms had bonded, if one lay among the held atoms, or if it stood over 6 Å above the starting top. DFT calculated 16 of them and relaxed 4, with PET-MAD-S choosing the optimiser's steps. DFT ranked them without spin, apart from the few that had a search for lower states. The lowest in this cell needn't be the real surface's form, nor one that it can reach.", "known_errors": "This kind's check against measurements passed for structures, and missed for energies and levels. In r²SCAN+rVV10, 25 bond lengths of adatoms on metals, Si and Ge were off by a mean 1.3% (0.03 Å), and the commonest site was right in all 30 layers, though for I on Ni(100) the lowest structure was a rebuilt one, and not the measured overlayer. It overbound H, O, Cl and I on metals by a mean 12% of the bond to the free atom (0.41 eV in 14 cases, against a mark of 8%), and by 28% in the four with a halogen. On those 14, rev-vdW-DF2 erred by 12% and RPBE by 5%. They take the lowest calculated coverage, which can be below the measured one. In r²SCAN+rVV10, eight changes of a work function, ionisation energy or electron affinity were off by a mean 38% (0.51 eV, against a mark of 25%), and 11 of 12 measured signs were right. The largest error was 87% (2.6 eV), for O on diamond, where the search found a rebuilt layer that the real surface needn't have. Against nine measured enthalpies of reactions among main-group gases, the bare electronic energies were off by a mean 2% (0.16 eV) in r²SCAN+rVV10, 8% in RPBE, 5% in rev-vdW-DF2 and 2% in HSE06. Against four of tungsten's fluorides, which also lack spin–orbit coupling, r²SCAN+rVV10 overbound by a mean 7% (0.9 eV). Removal energies haven't been checked against measurements, and aren't etch rates. They can jump by several eV between coverages, with how well the hole heals. Of about 1,600 whose remaining atoms another calculation also reached, a fifth were over 10% lower with the rest in its lowest known form. RPBE's removal energies can be far below the others'. In one test each on Si, TiN and HfO₂, relaxing the slabs in RPBE at its own volume raised them by 1, 5 and 19% (up to 0.65 eV), which closed under a fifth of that difference. A second search, twice as hard and from another seed, ended over 0.05 eV a cell above or below the first in 3 of 78 plain overlayers, and in 33 of 76 rebuilt layers. Those 33 differed by a median 3% of the mean reaction energy (0.04 eV), and four by over 10%. On the same structures and one k-point, VASP differed from our DFT code by a mean 0.7% in both 173 reaction energies (0.01 eV) and 100 removal energies (0.03 eV).", "lowest_structure_in_r²SCAN+rVV10": "The added atoms lie on the surface, and break none of its back bonds.", "reaction_energies_eV (negative is downhill)": [{"reaction": "1/2 O₂(g) → O(surface)", "mean_from_the_starting_surface": {"r²SCAN+rVV10": -4.53, "RPBE": -3.82, "rev-vdW-DF2": -4.34}, "methods_on_its_sign": "they agree", "mean_from_4_to_6_in_the_cell": {"r²SCAN+rVV10": -4.53, "RPBE": -3.79, "rev-vdW-DF2": -4.32}}, {"reaction": "O(g) → O(surface)", "mean_from_the_starting_surface": {"r²SCAN+rVV10": -7.36, "RPBE": -6.72, "rev-vdW-DF2": -7.42}, "methods_on_its_sign": "they agree"}, {"reaction": "H₂O(g) → O(surface) + H₂(g)", "mean_from_the_starting_surface": {"r²SCAN+rVV10": -2.05, "RPBE": -1.46, "rev-vdW-DF2": -1.92}, "methods_on_its_sign": "they agree"}], "taking_off_an_atom": {"about": "The energy to take one atom of the surface into the gas, alone or with ligands from within 5 Å. PET-MAD-S ranked up to 12 unlike atoms that have enough within that reach, mostly with only their own and the nearest others, and DFT relaxed what the easiest of those left behind. That had no further search, so each value is an upper bound on its reaction's energy in this cell. A lone atom was taken from a modified site. Bonds and moves are net changes, since a like atom can drop into the hole. Only these products were tried.", "from_this_surface": [{"leaves_as": "W(g)", "its_unpaired_electrons_in_r²SCAN+rVV10": 6, "energy_eV": {"r²SCAN+rVV10": 9.78, "RPBE": 8.68, "rev-vdW-DF2": 10.02}, "methods_on_the_sign": "they agree", "bonds_cut": {"W–W": 6, "W–O": 1}, "atoms_tried": 2, "largest_move_of_the_rest_Å": 0.36}, {"leaves_as": "WO₂(g)", "its_unpaired_electrons_in_r²SCAN+rVV10": 2, "energy_eV": {"r²SCAN+rVV10": 11.04, "RPBE": 8.5, "rev-vdW-DF2": 9.99}, "methods_on_the_sign": "they agree", "bonds_cut": {"W–W": 6, "W–O": 5}, "its_ligands": "It had 1 of its 2 ligands, and took 1 from other atoms.", "atoms_tried": 2, "largest_move_of_the_rest_Å": 0.14, "with_the_rest_in_its_lowest_known_form": {"about": "Another calculation reached a lower structure of the remaining atoms, by taking W off the surface with added O (4 in the cell). Getting there from this one may take several hops, which weren't calculated.", "energy_eV": {"r²SCAN+rVV10": 10.24, "RPBE": 7.56, "rev-vdW-DF2": 9.22}}}, {"leaves_as": "WO₃(g)", "its_unpaired_electrons_in_r²SCAN+rVV10": 0, "energy_eV": {"r²SCAN+rVV10": 12.02, "RPBE": 8.99, "rev-vdW-DF2": 10.86}, "methods_on_the_sign": "they agree", "bonds_cut": {"W–W": 6, "W–O": 8}, "its_ligands": "It had 1 of its 3 ligands, and took 2 from other atoms.", "atoms_tried": 2, "largest_move_of_the_rest_Å": 0.17, "with_the_rest_in_its_lowest_known_form": {"about": "Another calculation reached a lower structure of the remaining atoms, by taking W off the surface with added O (3 in the cell). Getting there from this one may take several hops, which weren't calculated.", "energy_eV": {"r²SCAN+rVV10": 11.48, "RPBE": 8.32, "rev-vdW-DF2": 10.25}}}], "from_the_starting_surface": [{"leaves_as": "W(g)", "its_unpaired_electrons_in_r²SCAN+rVV10": 6, "energy_eV": {"r²SCAN+rVV10": 10.45, "RPBE": 9.5, "rev-vdW-DF2": 10.59}, "methods_on_the_sign": "they agree", "bonds_cut": {"W–W": 6}, "atoms_tried": 1, "largest_move_of_the_rest_Å": 0.06}]}, "the_modified_layer": {"about": "All in r²SCAN+rVV10, as means over each group. For the surface's own atoms, two numbers are the values before and after the modification. Bonds are judged by distance. A back bond joins two of the starting surface's atoms, other than H and terminal groups, and counts as broken once it's 25% longer or another atom has gone into it. ICOHP (more negative for a stronger covalent bond, and not a bond energy) and the bond order ICOBI come from our DFT code's own, still provisional projection, and compare only between bonds of the same elements. Bader's charges are left out where their basins are in doubt. Löwdin's depend on the projection, and show only trends.", "added_atoms": [{"atoms": "6 O, bonded to 3 W", "height_over_those_Å": 1.16, "Bader_charge_e": -1.14, "Löwdin_charge_e": -0.66, "O–W": {"length_Å": 2.05, "ICOHP_eV": -4.17, "ICOBI": 0.51}}], "lowest_and_highest_added_atom_over_the_starting_top_Å": [1.22, 1.22], "mean_distance_to_the_nearest_like_added_atom_Å": {"O": 2.74}, "the_surface's_atoms": [{"atoms": "6 W, bonded to 1 O of the added atoms", "rise_Å": 0.02, "Bader_charge_e": [-0.07, 0.37], "change_of_Löwdin_charge_e": 0.25, "back_bonds_an_atom": {"before": 6.0, "kept": 6.0}, "kept_back_bonds": {"to": "W", "length_Å": [2.717, 2.725], "ICOHP_eV": [-2.6, -2.42], "ICOBI": [0.621, 0.556]}}, {"atoms": "6 W, bonded to 2 O of the added atoms", "rise_Å": 0.08, "Bader_charge_e": [-0.07, 0.64], "change_of_Löwdin_charge_e": 0.42, "back_bonds_an_atom": {"before": 6.0, "kept": 6.0}, "kept_back_bonds": {"to": "W", "length_Å": [2.717, 2.74], "ICOHP_eV": [-2.6, -2.24], "ICOBI": [0.621, 0.509]}}], "broken_back_bonds_in_the_cell": 0}, "levels_eV": {"work_function_before_and_after": {"r²SCAN+rVV10": [4.93, 5.14], "RPBE": [4.64, 4.85], "rev-vdW-DF2": [5.0, 5.27]}, "its_change": {"r²SCAN+rVV10": 0.2, "RPBE": 0.21, "rev-vdW-DF2": 0.28}}, "other_structures": {"others_that_r²SCAN+rVV10_relaxed_to_within_0.01_to_0.2_eV_a_cell": 1, "some_with_other_sites_or_bonds (which needn't be the next lowest)": [{"r²SCAN+rVV10_energy_above_this_one_eV_a_cell": 2.57, "added_atoms": "5 O bonded to 3 W; 1 O bonded to 1 W. Broken bonds of the surface's own: 3."}]}, "structure": {"about": "Relaxed in r²SCAN+rVV10, in Cartesian Å, and without its 36 deepest atoms.", "cell": [[10.485, 0.0, 0.0], [-3.813, 8.088, 0.0], [0.0, 0.0, 28.0]], "added": ["O 5.54 3.25 12.09", "O 0.30 3.25 12.09", "O 6.02 5.95 12.09", "O -0.18 0.55 12.09", "O 5.07 0.55 12.09", "O 0.78 5.95 12.09"], "others": ["W -0.95 2.06 10.96", "W 0.00 7.45 10.96", "W 4.77 4.76 10.96", "W 5.24 7.45 10.96", "W -0.48 4.76 10.96", "W 4.29 2.06 10.96", "W 7.19 3.25 10.90", "W 7.67 5.95 10.90", "W 1.48 0.56 10.90", "W 1.95 3.25 10.90", "W 2.43 5.95 10.90", "W 6.72 0.56 10.90", "W 6.20 5.38 8.74", "W 0.48 2.68 8.74", "W 1.43 8.08 8.74", "W 5.72 2.68 8.74", "W 6.67 8.08 8.74", "W 0.95 5.38 8.74", "W -1.42 6.72 8.69", "W 3.82 6.72 8.69", "W 8.11 1.33 8.69", "W 8.59 4.02 8.69", "W 2.87 1.33 8.69", "W 3.34 4.02 8.69"]}, "run_times": ["r²SCAN+rVV10 relaxation of the starting surface in our DFT code, with other functionals' single points (60 atoms): 1,754 s on 16 vCPUs (AMD EPYC).", "r²SCAN+rVV10 relaxations of a gas in our DFT code, with other functionals' single points, 7 runs (1 to 4 atoms): 29 to 800 s each on 8 vCPUs (AMD EPYC, Intel Xeon).", "relaxations with the treatment undone, on the learned potential PET-MAD-S (1.6): 39 s on 32 vCPUs (Intel Xeon).", "r²SCAN+rVV10 relaxations of the surfaces that products leave behind, in our DFT code, with other functionals' single points, 2 runs (59 to 65 atoms): 633 to 4,714 s each on 32 vCPUs (AMD EPYC).", "basin hopping on the learned potentials PET-MAD-XS and PET-MAD-S (1.6), 2 runs (66 atoms): 559 to 904 s each on 16 vCPUs (AMD EPYC).", "r²SCAN+rVV10 relaxations of a coverage's candidates in our DFT code, with other functionals' single points (66 atoms): 7,471 s on 32 vCPUs (Intel Xeon).", "relaxations with a learned potential, and not DFT, 2 runs (66 atoms): 1 s each on one shared H100."]}